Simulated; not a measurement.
{"formula": "Ni2SiO4", "space_group": "Fd-3m", "property": "the elastic constants, and the bulk, shear and Young's moduli", "method": {"name": "small strains, starting from the crystal as relaxed in vdW-DF2", "program": "VASP 6.6.1", "run_in": "vdW-DF2", "as_run": ["VASP strained the relaxed crystal, in vdW-DF2."], "in_general": "The cell is strained slightly along each independent direction, its atoms are relaxed, and the elastic constants are read from the stresses, in the ground state's own method and magnetic order. The moduli are Hill's means for a dense polycrystal at 0 K. They say how a perfect crystal gives at first, and nothing of when it yields or breaks. Our DFT code, VASP or ABINIT gives the forces and stresses, and our own scripts fit the constants to them. Outside our DFT code they also relax the atoms, and they correct VASP's stress for its cutoff."}, "notes": ["VASP strained the relaxed crystal, in vdW-DF2."], "values": {"bulk_modulus_in_GPa": 178, "shear_modulus_in_GPa": 84, "Young's_modulus_in_GPa": 217}, "structure": {"origin_choice": 2, "cell": {"a": 8.269}, "sites": [["Ni", "16c", 0, 0, 0], ["Si", "8b", 0.375, 0.375, 0.375], ["O", "32e", 0.2573, 0.2573, 0.2573]], "relaxed_in": "vdW-DF2", "starting_structure": "a measured one from the Crystallography Open Database"}, "notes_on_the_results": {"notes": ["Elastic constants in GPa (atoms relaxed under strains of about 1%, averaged over magnetic domains): C₁₁ = 289, C₁₂ = 123, C₄₄ = 84.2.", "A polycrystal, by Hill's mean: bulk modulus 178 GPa, shear modulus 83.7 GPa, Young's modulus 217 GPa, Poisson's ratio 0.30."]}, "run_times": {"this_calculation": ["The learned potential PET-OMat, finite-difference Hessian to precondition DFT's relaxation, 5 runs (28 atoms): 9 to 13 s each on 4 vCPUs (AMD EPYC), summing to 58 s.", "VASP, vdW-DF2 relaxation in a fixed cell for the elastic constants, 5 runs (28 atoms, 64 k-points, spin-polarised): from 5.0 min (2 steps) to 16 min (3 steps) on 32 vCPUs (AMD EPYC), summing to 62 min.", "Together these used 33 vCPU-hours."]}}